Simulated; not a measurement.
{"formula": "Ba3Sc2Bi4", "space_group": "C2/m", "property": "orbital make-up of the electronic states", "method": {"name": "r²SCAN+rVV10, with Löwdin's projections of the states", "program": "our DFT code", "known_error": "In our tests on 61 crystals, our DFT code and VASP agreed within 0.05 eV on a centre and 1 point on a share nine times in ten, but another choice of orbitals often changes a share by 10 to 60% of itself, and typically moves a centre by 0.1 eV, or by 0.3 for an early metal's d and 0.7 for a metal's p."}, "notes": ["Our DFT code projects the states on free atoms' orbitals, made orthogonal by Löwdin's method, and our own script averages over energy, so counts and shares are approximate.", "A shell's centre is the mean energy of the middle 80% of its filled states, over all its element's atoms, and its marks are the means around their 10% and 90% points. Its count includes its share of the bonds, so a formally empty shell has one too.", "Energies are from the Fermi level, and states are counted down to −17 eV. A shell may have gaps between its marks, so its centre is a mean and needn't be a level. Weight in a distant band can pull a mark far out, and the centre too.", "Densities of states are of both spins, and are converged to about 5%, except beside narrow peaks and in dips. Those at the Fermi level are averaged over about 0.1 eV, so beside a steep edge they take in its tail.", "The rest of the states lies in shells that aren't named, such as most elements' outer s, or in no orbital, as between the atoms. Most metals' empty p shells aren't projected on, so their neighbours' counts and shares take in part of that weight.", "The empty d shell of Ba is projected on for the shares, and not for the counts.", "The d shells of Ba and Sc are wide enough to take in part of the neighbours' states, so their weight in the filled states and at the Fermi level can be too high.", "These states are calculated without spin–orbit coupling, which would split Ba 5p and Bi 6p."], "caution": "Some of these results are doubtful; see the notes after them.", "values": {"filled_shells": {"Ba 5p": {"electrons_per_atom": 6.0, "centre_eV": -14.25, "lower_mark_eV": -14.5, "upper_mark_eV": -13.7}, "Sc 3d": {"electrons_per_atom": 1.6, "centre_eV": -1.94, "lower_mark_eV": null, "upper_mark_eV": -0.7}, "Bi 6s": {"electrons_per_atom": 1.8, "centre_eV": -10.62, "lower_mark_eV": -11.1, "upper_mark_eV": -9.7}, "Bi 6p": {"electrons_per_atom": 4.5, "centre_eV": -2.09, "lower_mark_eV": -3.3, "upper_mark_eV": -1.1}}, "states_at_the_fermi_level_per_eV_per_atom": 0.19, "mean_states_per_eV_per_atom_in_ranges_from_the_fermi_level": {"−1.5 to 0 eV": 0.42, "−0.3 to 0 eV": 0.11, "0 to 0.3 eV": 0.75, "0 to 1.5 eV": 0.97}, "shares_at_the_fermi_level_percent": {"Sc 3d": 65, "Ba 5d": 21, "Bi 6p": 8, "the rest": 7}, "states_at_the_fermi_level_per_eV_per_atom_of_its_element": {"Ba 5d": 0.12, "Sc 3d": 0.55, "Bi 6s": 0.001, "Bi 6p": 0.032}}, "structure": {"cell": {"a": 18.274, "b": 4.812, "c": 8.53, "beta": 111.4}, "sites": [["Ba", "2a", 0, 0, 0], ["Ba", "4i", 0.1249, 0, 0.5463], ["Sc", "4i", 0.3258, 0, 0.0173], ["Bi", "4i", 0.217, 0, 0.2052], ["Bi", "4i", 0.4772, 0, 0.2719]], "relaxed_in": "r²SCAN+rVV10", "starting_structure": "a calculated one from the Alexandria database"}, "ground_state": {"method": "r²SCAN+rVV10", "program": "our DFT code", "energy_above_hull_meV_per_atom": 67, "magnetic_order": "none"}, "notes_on_the_results": {"notes": ["Part of Sc 3d lies far down, among the s bands, which pull its lower mark down to −5.4 eV, so that isn't given as a value.", "Averaged over about 0.1 eV, the curve that gives the ranges' means has 0.352 at its own Fermi level, so the figures at the Fermi level depend much on how the states are smeared and sampled.", "Within 1.5 eV of the Fermi level the density of states, per eV and atom and averaged over about 0.1 eV, is highest (1.45) at +1.45 eV. Within 1.5 eV of the Fermi level it is lowest (0.12) at −0.15 eV.", "The remaining notes are on the crystal's structure and ground state.", "The ground state's bands, in r²SCAN+rVV10, touch or overlap only slightly, and that functional can close a real gap.", "Spin–orbit coupling takes the ground state's density of states at the Fermi level from 0.19 to 0.26 per eV per atom."]}, "run_times": {"this_property": ["Our DFT code, r²SCAN+rVV10 single point with density of states, 2 runs (9 atoms, 320 k-points, 1,764-point k-mesh for the density of states): 86 to 92 s each on 16 vCPUs (AMD EPYC).", "Of these, the runs added for the analysis of the shells (methods run: r²SCAN+rVV10) used 23 vCPU-minutes.", "Of these, the runs added for the analysis of the Fermi level (methods run: r²SCAN+rVV10) used 25 vCPU-minutes.", "A calculation may also rest on runs that weren't added for it."]}}